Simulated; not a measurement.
{"defect": "interstitial Zn", "place": "4.0 Å into the amorphous InGaZnO₄ from interface 2, amorphous InGaZnO₄ over amorphous Al₂O₃", "stack": "amorphous Al₂O₃ on amorphous InGaZnO₄", "series": ["interstitial Zn in a stack of amorphous Al₂O₃ on amorphous InGaZnO₄, by its depth at interface 2, amorphous InGaZnO₄ over amorphous Al₂O₃"], "model": "The clean cell has 270 atoms and is 11.0 × 11.0 Å in the plane. It repeats 14 Å of amorphous InGaZnO₄ and 11 Å of amorphous Al₂O₃, with no vacuum. The periodic stack has 14 Å of amorphous InGaZnO₄ and 11 Å of amorphous Al₂O₃, with two abrupt interfaces and no hydrogen. Both glasses were melted and quenched together, with walls to keep their cations from mixing, on the learned potential NEP89, and then annealed on the learned potential PET-MAD, while a restraint kept the layers from polarising along the normal. This one was chosen from 8 that r²SCAN relaxed, by their energies, gaps, built-in fields and odd coordinations. r²SCAN aged it by keeping whichever of 630 local disturbances lowered it, and relaxed its atoms and its period at a fixed area. The disorder of so small a cell leaves a built-in field of about 0.4 V/nm in the amorphous InGaZnO₄, in r²SCAN. It is one model of many possible local structures.", "method": "Plane-wave PAW DFT in our DFT code, with waves that fade out about a cutoff of 510 eV and end at 561, the one k-point (¼, ¼, ¼) and 0.01 eV of Gaussian smearing. The meta-GGA r²SCAN and the screened hybrid HSE06 each relaxed all the atoms, at a fixed lattice. The learned potential PET-MAD, which knows no charge, relaxed 76 starts near this site and proposed 19 forms. Rough neutral single points, and then the relaxed states' orbitals, suggested which charges could be stable with the Fermi level between about -0.2 and 2.9 eV on HSE06's scale below. No charge past ±4 was tried, nor past ±2 in a cell that differs from the clean one only by an O atom or an added H. r²SCAN relaxed the likeliest forms, and some that were built by rule, with the charge +2, +1 or 0. In each charge that it held, it also relaxed any new form among the lowest two that another learned potential found from those forms and 32 or more distortions. That search had two rounds, whose starts and forms are counted together, repeats included. The second had more and other distortions, and handed up to twice as many forms to r²SCAN. HSE06 relaxed the lowest of them and further starts, with the charge +2 or +1. Each charge's lowest state was then solved again, in every functional, with a free spin and a search for lower electronic states. A charge counts only if it stays at the defect. Its periodic images are removed by this study's own solution of Komsa and Pasquarello's model, with a Gaussian charge and a fitted dipole between layers of calculated permittivity, lined up at the far atoms. As a check, HSE06 relaxed each state again in a cell of twice the area, without that search. A layer's band edges are calculated apart, in the same functional on a k-mesh, and lined up by the potential at its inner atoms. They are the bulk material's, and lack a thin layer's confinement, though a monolayer's are those of the lone sheet. A crystal's have r²SCAN's shift from spin–orbit coupling, which nothing else has, and a glass's lie in the tails of its bands. No energy has vibrations or temperature.", "known_errors": "Against 10 measured levels of dangling bonds at Si and SiC under SiO₂, HSE06 was 0.58 eV off on average (28% of the gap). That failed our check, as it did no better between like cases than predicting no change. On Si its +1/0 levels were on average 0.31 eV too low (28%), and its 0/−1 levels 0.13 eV too high (12%). On SiC those of a C adatom over a second-layer C, which may not be the measured centre, were 2.01 eV too high (62%). Against 46 measured levels of main-group defects in bulk crystals, placed in the middle of such stacks' channels, HSE06 gave a value for 43, and was 0.13 eV off on average (7% of the gap). That missed our marks, but beat predicting no change between like cases. Against 24 measured levels of transition metals placed likewise, HSE06 was 0.18 eV off on average (13% of the gap). That passed our check. Against 9 measured levels in insulators, which are less surely assigned, HSE06 gave a value for 7, and was 0.54 eV off on average (8% of the insulator's calculated gap), mostly too low. That missed our marks, but beat predicting no change between like cases. Against 36 measured valence offsets at insulators, HSE06 was 0.73 eV off on average (36% of their size), mostly too low. That missed our marks, but beat predicting no change between like cases. HSE06's isotropic hyperfine couplings were a median of 22% from 9 measured ones. That missed our marks, but beat predicting no change between like cases. This stack's HSE06 barrier for holes from amorphous InGaZnO₄ into amorphous Al₂O₃, as a mean over its interfaces, is 1.21 eV (127%) under one laboratory's measurement, and has the opposite sign, so which side's band edge is the higher is probably wrong here. A 4×4 k-mesh moved r²SCAN's formation energies of seven defects by up to 0.03 eV (about 1%) in a stack on Si that is 12 Å wide, and a Si vacancy's by 0.18 eV (about 5%) in one of 11 Å. The search for forms had one round unless the method says two, and it can miss a lower one, above all in a glass. After one round, a harder search put some charge over 0.1 eV lower in r²SCAN in 18 of 70 random defects, by 0.55 eV on average (19% of those formation energies) and up to 1.3. After two, a third round did so in 8 of 50 others, by 0.47 eV on average (23% of those formation energies) and up to 1.0. A state with fewer than two unpaired electrons had our DFT code's light search for lower electronic states, and its standard one lowered none of 180 such states. In 139 defects, VASP's r²SCAN levels on the same structures differed by 0.02 eV on average (0.8% of the first layer's HSE06 gap).", "notes": ["None of the other charges that were tried gave HSE06 a deep level in that range. This cell can't show a shallow level.", "In HSE06 the valence band of amorphous Al₂O₃ reaches into the gap of amorphous InGaZnO₄, to 0.09 eV, so a level or a Fermi level under that lies in that band."], "conventions": "Edges, levels and orbitals count from each functional's own valence edge of amorphous InGaZnO₄, where that layer comes nearest to the defect. A formation energy has the Fermi level there, and exchanges atoms with hcp Zn. A solid element has its r²SCAN structure, a dense k-mesh, and no spin unless it's Cr, Mn, Fe, Co or Ni. A hybrid's energy for a metal is a doubtful zero, as the program often warned there of an unstable state, and its search lowered Co and Ni by 0.1 to 0.3 eV an atom. Atoms keep their numbers in the clean stack. The near atoms' places count from the defect's centre, with z across the layers. Each is at its periodic image nearest that, so a bond may cross the cell's edge. An IAO charge is an atom's charge in our DFT code's intrinsic atomic orbitals.", "band_edges_eV": {"HSE06": {"amorphous InGaZnO₄": {"valence": 0.0, "conduction": 2.62}, "amorphous Al₂O₃": {"valence": 0.09, "conduction": 5.53}}, "HISS": {"amorphous InGaZnO₄": {"valence": 0.0, "conduction": 3.55}, "amorphous Al₂O₃": {"valence": 0.02, "conduction": 6.53}}, "TASK": {"amorphous InGaZnO₄": {"valence": 0.0, "conduction": 2.47}, "amorphous Al₂O₃": {"valence": -0.02, "conduction": 6.1}}, "r²SCAN": {"amorphous InGaZnO₄": {"valence": 0.0, "conduction": 1.51}, "amorphous Al₂O₃": {"valence": 0.06, "conduction": 4.43}}}, "lowest held charges as the Fermi level rises through the gap of amorphous InGaZnO₄": {"HSE06": ["+2"], "HISS": ["+2"], "TASK": ["+2"], "r²SCAN": ["+2"]}, "charge_states": [{"charge": "+2", "formation_energy_eV": {"HSE06": -4.26, "HISS": -5.36, "r²SCAN": -2.72}, "in_HSE06": {"net_spin_moment_mu_B": 0, "atoms": [{"atom": "Zn271", "bonds_angstrom": {"O76": 2.024, "O67": 2.037, "O203": 2.08, "O231": 2.102, "O77": 2.159}, "iao_charge": 1.55}, {"atom": "In25", "bonds_angstrom": {"O106": 2.115, "O225": 2.125, "O122": 2.182, "O229": 2.199}, "bond_angles_degrees": [78.2, 90.1, 92.6, 112.6, 120.9, 125.8], "iao_charge": 1.33, "iao_charge_in_the_clean_stack": 1.31}, {"atom": "O117", "bonds_angstrom": {"Ga8": 1.875, "In39": 2.266, "In31": 2.318}, "bond_angles_degrees": [85.5, 111.7, 125.7], "iao_charge": -0.82, "iao_charge_in_the_clean_stack": -0.82}, {"atom": "In26", "bonds_angstrom": {"O69": 2.091, "O93": 2.101, "O80": 2.108, "O198": 2.168, "O214": 2.287}, "iao_charge": 1.22, "iao_charge_in_the_clean_stack": 1.21}, {"atom": "O76", "bonds_angstrom": {"Ga20": 1.901, "Zn271": 2.024, "In28": 2.211, "Zn48": 2.279}, "bond_angles_degrees": [86.3, 96.3, 98.1, 115.7, 117.2, 125.8], "iao_charge": -0.97, "iao_charge_in_the_clean_stack": -0.89}, {"atom": "In39", "bonds_angstrom": {"O218": 2.042, "O102": 2.053, "O70": 2.079, "O117": 2.266, "O261": 2.366}, "iao_charge": 1.25, "iao_charge_in_the_clean_stack": 1.25}, {"atom": "O72", "bonds_angstrom": {"Ga1": 1.846, "Ga2": 1.896, "In21": 2.238}, "bond_angles_degrees": [113.6, 114.9, 117.8], "iao_charge": -0.8, "iao_charge_in_the_clean_stack": -0.8}], "new_bonds_angstrom": {"In21–O72": 2.24, "In39–O117": 2.27, "O67–Zn271": 2.04, "O76–Zn271": 2.02, "O77–Zn271": 2.16, "O203–Zn271": 2.08, "O231–Zn271": 2.1}, "broken_bonds_angstrom": {"In25–O117": 2.53, "In26–O76": 2.73, "In39–O72": 3.1}, "largest_move_of_a_host_atom_angstrom": {"within 5 Å": 0.48, "beyond": 0.52}, "included_correction_for_periodic_images_eV": 0.19, "near_atoms_angstrom": {"Zn271": [0.0, 0.0, 0.0], "O76": [1.18, -1.02, -1.29], "O67": [-0.5, -1.65, 1.09], "O203": [0.32, 1.32, 1.57], "O231": [-2.02, 0.57, 0.1], "O77": [0.48, 1.67, -1.28], "In22": [-1.03, 2.45, 0.24], "Ga20": [2.58, -0.75, -0.03], "In34": [-2.44, -1.49, 0.36], "O265": [2.24, -0.64, 1.73], "In21": [0.38, -0.46, 2.9], "In28": [1.07, 0.38, -2.99], "Zn48": [0.07, -3.01, -1.12], "O63": [3.16, 1.01, -0.46], "Ga15": [2.05, 2.54, -0.82], "O114": [-0.79, 0.78, -3.71], "O121": [-1.98, -3.14, -1.12], "O93": [0.69, -3.33, -2.93], "In26": [2.66, -2.62, -2.93], "O72": [1.78, 0.19, 4.52], "O214": [1.9, -1.04, -4.4], "O80": [4.0, -0.99, -2.87], "O261": [0.08, 2.71, 4.3], "Ga1": [3.48, 0.58, 3.92], "O198": [3.56, -4.25, -1.82], "Ga2": [1.61, -0.77, 6.15], "O69": [3.69, -3.62, -4.45], "O218": [2.59, 3.34, 5.4], "In39": [1.05, 2.51, 6.45], "O102": [1.37, 0.67, 7.31], "O70": [-0.39, 4.0, 6.63], "O117": [1.73, 3.32, 8.45], "In31": [0.77, 5.32, 7.76], "Ga8": [3.51, 3.56, 8.99], "O225": [1.12, 1.32, 10.59], "O106": [-0.55, 4.5, 9.76], "In25": [0.91, 3.42, 10.84], "O122": [-0.57, 2.65, 12.25], "O229": [2.11, 4.2, 12.52]}}, "change of HSE06's formation energy in a cell of twice the area, eV": 0.04, "higher_forms_without_the_electronic_search": {"r²SCAN": [{"eV_higher": 0.13, "net_spin_moment_mu_B": 0, "new_bonds_angstrom": {"Ga20–O91": 1.9, "In21–O72": 2.21, "In39–O117": 2.24, "Zn42–O195": 2.3, "O67–Zn271": 2.09, "O76–Zn271": 1.97, "O77–Zn271": 2.21, "O203–Zn271": 2.16, "O265–Zn271": 2.07}, "broken_bonds_angstrom": {"Ga20–O76": 3.14, "In25–O117": 2.6, "In35–O91": 3.16, "In39–O72": 3.05}}, {"eV_higher": 0.33, "net_spin_moment_mu_B": 0, "new_bonds_angstrom": {"Ga20–O80": 1.85, "In21–O72": 2.15, "In39–O117": 2.34, "Zn49–O88": 1.99, "O67–Zn271": 2.02, "O76–Zn271": 2.06, "O203–Zn271": 2.02, "O265–Zn271": 2.0}, "broken_bonds_angstrom": {"Ga20–O265": 3.24, "In21–O67": 2.94, "In39–O72": 2.87, "Zn49–O80": 3.01}}]}}], "charges_tried_and_not_held": {"HSE06": {"+1": "an electron lay in the stack's own empty states, wholly or in part"}, "r²SCAN": {"+1": "an electron lay in the stack's own empty states, wholly or in part", "0": "an electron lay in the stack's own empty states, wholly or in part"}}, "agreement_of_the_functionals": {"formation_energies_of_one_sign": "1 of 1"}, "run_times": ["r²SCAN relaxation in our DFT code (270 atoms): 71 s on 16 vCPUs (AMD EPYC).", "search of the defect's forms with the learned potential PET-MAD, 2 runs (271 atoms): 265 to 445 s each on 16 vCPUs (AMD EPYC, Intel Xeon).", "r²SCAN single point with a search for lower states in our DFT code (270 atoms): 135 s on 16 vCPUs (AMD EPYC).", "r²SCAN rough single points on the proposed forms in our DFT code, 6 runs (271 atoms): 44 to 194 s each on 16 vCPUs (AMD EPYC 9755, Intel Xeon 6975P-C).", "r²SCAN relaxation in our DFT code, 13 runs (270 to 271 atoms): 12 to 19 s each on one H100.", "relaxations with a learned potential, and not DFT, 2 runs (271 atoms): 10 to 17 s each on one shared H100.", "r²SCAN single point with a search for lower states in our DFT code (271 atoms): 12 s on one H100.", "HSE06 relaxation in our DFT code (270 atoms): 19 s on one H200.", "HSE06 single point with a search for lower states in our DFT code (270 atoms): 35 s on one H200.", "HSE06 relaxation in our DFT code, 4 runs (271 to 541 atoms): 20 to 47 s each on one H100.", "HSE06 single point with a search for lower states in our DFT code (271 atoms): 38 s on one H100.", "HISS single point with a search for lower states in our DFT code, 2 runs (270 to 271 atoms): 61 to 63 s each on one H100.", "TASK single point with a search for lower states in our DFT code (271 atoms): 13 s on one H100.", "TASK single point with a search for lower states in our DFT code (270 atoms): 129 s on 16 vCPUs (AMD EPYC).", "HSE06 relaxation in our DFT code (540 atoms): 555 s on 60 vCPUs (Intel Xeon)."]}